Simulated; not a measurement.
{"formula": "La2Ni3AuSi4", "space_group": "P-4m2", "property": "Mössbauer parameters", "of": {"nucleus": "197Au"}, "method": {"name": "r²SCAN", "program": "dft", "known_error": "Those of linear gold(I) were 11 to 38% too small, and those of square-planar gold(III) up to 1.9 mm/s off, most of all where the measured one is near zero."}, "notes": ["Spin–orbit coupling is left out, which can move the gradients at and beside Au. In our tests it moved some heavy elements' by next to nothing, and Bi's in Bi₂Se₃ by over half.", "The line was fitted to shifts from −1.47 to +2.45 mm/s, so one outside that range may be further off."], "structure": {"cell": {"a": 4.141, "c": 9.829}, "sites": [["La", "2g", 0, 0.5, 0.2592], ["Ni", "1a", 0, 0, 0], ["Ni", "2g", 0, 0.5, 0.615], ["Au", "1b", 0.5, 0.5, 0], ["Si", "1c", 0.5, 0.5, 0.5], ["Si", "1d", 0, 0, 0.5], ["Si", "2g", 0, 0.5, 0.8584]], "relaxed_in": "r²SCAN", "starting_structure": "a guess, made by putting other elements into a known structure and scaling its cell"}, "values": {"sites": {"Au": {"isomer_shift_mm_per_s": null, "quadrupole_splitting_mm_per_s": -0.82, "Vzz_1e21_V_per_m2": -7.7, "asymmetry": 0, "Vzz_axis": "along c"}}}, "ground_state": {"method": "r²SCAN", "program": "dft", "energy_above_hull_meV_per_atom": 24, "magnetic_order": "none"}, "notes_on_the_results": {"notes": ["The parameters are for atoms at rest. Velocities are for the γ ray of 77.3 keV. The splitting has the sign of eQVzz, for the ground level's tabulated quadrupole moment Q of +547 mb (Stone, IAEA, INDC(NDS)-0833, 2021).", "At Au the isomer shift comes out as +3.62 mm/s.", "By Löwdin's projections in the DFT code, Au's d orbitals hold 9.50 electrons, and dxy + dx²−y² − (dxz + dyz)/2 − dz² is +0.03, with z along the axis of Vzz. These counts move charge from anions to cations, so they compare only between sites with like neighbours, and to about 0.03 electron. A positive imbalance makes Vzz more positive, but uneven p orbitals, which aren't counted, often outweigh it.", "The isomer shift is against a source in Pt, from the density at the nucleus by a straight line that is fitted to the measured shifts of 12 sites. It misses those by nearly a fifth of their range, so the shift isn't given as a value."]}, "run_times": {"this_property": ["r²SCAN single point with electric field gradients (10 atoms, 2,352 k-points): 2.2 min on 4 vCPUs (Intel Xeon).", "r²SCAN single point with electric field gradients on a coarser k-mesh as a check (10 atoms, 1,152 k-points): 1.9 min on 4 vCPUs (Intel Xeon).", "r²SCAN single point (10 atoms, 576 k-points): 50 s on 4 vCPUs (AMD EPYC).", "Together these used 20 vCPU-minutes."]}}